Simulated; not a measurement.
{"formula": "LaAlO3", "space_group": "R-3c", "property": "a dopant's or impurity's charge states, levels and formation energy", "of": {"defect": "Sc on Al's site"}, "series": ["Guests on Al's site in LaAlO3 (R-3c)", "Sc on Al's site in different crystals"], "results": {"r²SCAN": {"method": {"name": "r²SCAN supercell at one k-point, searched from several starting structures in PBEsol, corrected for its size, and set against HSE06's band edges", "program": "VASP 6.6.1 for the supercells and the alignment of the band edges, and our DFT code for the host's permittivities, gap in HSE06 and competing phases, with our own scripts for the search, the relaxations and the size correction", "known_error": "As it's run here, against 16 measured levels of s and p elements on a site (12 in Si or Ge), this method was 0.09 eV off on average, or 7% of the gap (34% at worst), where guessing mid-gap is 31% off. That passed our mark. It gave no value for 2 more. The tests of the method as it's run here weren't blind: the calculation, and our rules for which values count, were refined after results on those cases had been seen, though nothing was fitted to them. Formation energies were checked only for 8 interstitial 3d metals in Si, and were 0.43 eV (16%) from measured ones on average, and mostly too low.", "formation_energies": "They are VASP's, all lowered by 0.19 eV, which is our DFT code's difference from it on single points at a charge of 0, each with its own elements. That is because VASP's PAW files here are lighter."}, "values": {"host_band_gap_in_HSE06_eV": 5.32, "stable_charges": [0], "transition_levels": [], "formation_energy_with_fermi_level_at_valence_band_top_eV": {"0": 0.73}, "formation_energy_with_fermi_level_in_mid_gap_eV": 0.73, "growth_for_these_energies": {"favours_the_defect": "most", "chemical_potentials_from_elements_at_0_K_eV": {"Sc": -8.01, "Al": -6.91}, "in_equilibrium_with": ["solid LaScO₃ from the Materials Project"]}}, "bader_charges": {"method": "Bader's partition of r²SCAN's density in our DFT code, on VASP's structures and spins, in units of e. They are usually much smaller than formal charges.", "by_the_cell's_charge": {"0": {"guest": 2.04, "atom_that_it_replaces": 2.6, "nearest_neighbours": [{"element": "O", "count": 6, "mean_charge": -1.49, "in_the_perfect_crystal": -1.58}]}}}, "second_code": {"method": "Our DFT code repeated the stable states in r²SCAN as single points on VASP's structures and spins, with its own PAW files and its own energies of the elements. It then searched each for a lower electronic state, with the spin free and the atoms held. The structures, the band edges, any change in a larger supercell and any hydrogen-like estimate are taken from the first calculation, so those aren't checked. For a localised carrier only the closed shell at its structure was repeated, since its energy is taken from that.", "formation_energy_from_the_elements_in_mid_gap": {"dft_eV": -0.37, "difference_as_percent": -105.6}, "search_by_charge": {"0": "It found no state more than 0.05 eV lower."}}}, "HSE06": {"method": {"name": "HSE06 supercell at one k-point, with the atoms relaxed from where r²SCAN left them after a search in PBEsol, and corrected for its size", "program": "Our DFT code, after the semilocal runs in VASP 6.6.1, with our own scripts for the search, the relaxations and the size correction", "known_error": "As it's run here, against 18 measured levels of s and p elements on a site (13 in Si or Ge), this method was 0.08 eV off on average, or 9% of the gap (36% at worst), and mostly too high, where guessing mid-gap is 32% off. That passed our mark. The tests of the method as it's run here weren't blind: the calculation, and our rules for which values count, were refined after results on those cases had been seen, though nothing was fitted to them."}, "values": {"stable_charges": null, "transition_levels": null}}, "DD-RSH-CAM": {"method": {"name": "DD-RSH-CAM supercell at one k-point, with the atoms relaxed from where r²SCAN left them after a search in PBEsol, and corrected for its size", "program": "Our DFT code, after the semilocal runs in VASP 6.6.1, with our own scripts for the search, the relaxations and the size correction", "known_error": "As it's run here, against 16 measured levels of s and p elements on a site (13 in Si or Ge), this method was 0.10 eV off on average, or 10% of the gap (42% at worst), and mostly too high, where guessing mid-gap is 31% off. That passed our mark. It gave no value for 2 more. The tests of the method as it's run here weren't blind: the calculation, and our rules for which values count, were refined after results on those cases had been seen, though nothing was fitted to them."}, "values": {"host_band_gap_eV": 6.42, "stable_charges": null, "transition_levels": [{"charges": "+1/0", "above_valence_band_eV": null, "below_conduction_band_eV": null}]}}}, "formation_energy_from_the_elements_in_mid_gap": {"about": "The guest comes from its element at 0 K, and any atom that it replaces returns to its own, so no compound limits their chemical potentials. The Fermi level is in the middle of HSE06's gap, and each method has its own lowest charge there. The elements have r²SCAN's structures and magnetic orders in each method, but for weak moments and moves worth under 0.05 eV, and any change that r²SCAN found in a larger supercell is added in each. Unless it's noted otherwise, the r²SCAN and rev-vdW-DF2 values are VASP's, shifted by our DFT code's difference from it on single points in r²SCAN. The HSE06 value comes from the same code and supercells as its levels, with no dispersion forces. The rev-vdW-DF2 value comes from single points in VASP on r²SCAN's structures and spins, at each charge within 0.5 eV of the lowest in r²SCAN. HSE06's and rev-vdW-DF2's formation energies haven't been checked against measurements.", "r²SCAN": {"program": "VASP, shifted towards our DFT code", "charge": 0, "energy_eV": -0.37}, "HSE06": {"no_value": "It isn't settled in this method."}, "rev-vdW-DF2": {"program": "VASP, shifted towards our DFT code", "charge": 0, "energy_eV": -0.35}, "agreement": {"on_the_sign": "they agree", "spread_eV": 0.02, "spread_as_percent_of_the_mean_size": 6}}, "explaining_quantities": {"about": "These are for the first supercell, and the charges that came out stable, except those whose energy is only an estimate. Each functional relaxes from the last one's structure, and stops once it's predicted to gain under 8 meV more (16 in r²SCAN, after its first step), so distances may be a few hundredths of an Å off its own minimum, or still the last one's. One k-point can split bonds that should be equal, by as much as 6% for a soft centre in a narrow gap, and so a splitting of that size doesn't show a real distortion. A guest's move off its site may be false too. Orbitals are Kohn–Sham ones at the supercell's one k-point, which misses the band edges, and count from that functional's own valence-band top with no correction for the cell's charge, so they aren't transition levels. The nearest atoms needn't all be bonded.", "host_band_edges_on_r²SCAN's_structure_with_the_mean_potentials_aligned": {"r²SCAN": {"valence_band_top_eV": 0.0, "conduction_band_bottom_eV": 4.39}, "HSE06": {"valence_band_top_eV": -0.78, "conduction_band_bottom_eV": 4.54}}, "host_static_permittivity_in_r²SCAN_principal_values": [26.1, 26.1, 29.2], "r²SCAN": {"moments_and_shares": "within VASP's atomic spheres", "nearest_atoms_of_the_replaced_atom_Å": {"O": [1.9, 1.9, 1.9, 1.9, 1.9, 1.9]}, "by_charge": {"+1": {"is_settled": false, "nearest_atoms_Å": {"O": [2.01, 2.01, 2.02, 2.02, 2.04, 2.08]}, "guest_off_its_site_Å": 0.01, "largest_move_of_a_host_atom_Å": 0.23, "percent_of_the_trapped_carrier_on_the_guest": 1}, "0": {"nearest_atoms_Å": {"O": [2.02, 2.02, 2.03, 2.03, 2.03, 2.03]}, "guest_off_its_site_Å": 0.0, "largest_move_of_a_host_atom_Å": 0.16, "the_cell's_moment_μB": 0, "highest_filled_orbital": {"eV": -0.07, "percent_on_the_guest": 0}, "lowest_empty_orbital": {"eV": 4.79, "percent_on_the_guest": 0}}}}, "HSE06": {"moments_and_shares": "Hirshfeld's and Voronoi's, in our DFT code", "nearest_atoms_of_the_replaced_atom_Å": {"O": [1.9, 1.9, 1.91, 1.91, 1.91, 1.91]}, "by_charge": {"0": {"is_settled": false, "nearest_atoms_Å": {"O": [2.01, 2.01, 2.02, 2.02, 2.02, 2.02]}, "guest_off_its_site_Å": 0.0, "largest_move_of_a_host_atom_Å": 0.15, "the_cell's_moment_μB": 0, "highest_filled_orbital": {"eV": -0.08, "percent_on_the_guest": 0}, "lowest_empty_orbital": {"eV": 5.98, "percent_on_the_guest": 0}}}}, "DD-RSH-CAM": {"moments_and_shares": "Hirshfeld's and Voronoi's, in our DFT code", "nearest_atoms_of_the_replaced_atom_Å": {"O": [1.9, 1.9, 1.9, 1.9, 1.91, 1.91]}, "by_charge": {"+2": {"is_settled": false, "nearest_atoms_Å": {"O": [1.9, 1.92, 2.0, 2.01, 2.02, 2.1]}, "guest_off_its_site_Å": 0.2, "largest_move_of_a_host_atom_Å": 1.23, "the_cell's_moment_μB": 0, "highest_filled_orbital": {"eV": -0.09, "percent_on_the_guest": 0}, "lowest_empty_orbital": {"eV": 6.37, "percent_on_the_guest": 5}}, "+1": {"is_settled": false, "nearest_atoms_Å": {"O": [2.01, 2.01, 2.02, 2.02, 2.04, 2.08]}, "guest_off_its_site_Å": 0.02, "the_cell's_moment_μB": 1, "moment_on_the_guest_μB": 0.0, "highest_filled_orbital": {"eV": -0.12, "percent_on_the_guest": 0}, "lowest_empty_orbital": {"eV": 2.71, "percent_on_the_guest": 1}}, "0": {"is_settled": false, "nearest_atoms_Å": {"O": [2.02, 2.02, 2.02, 2.02, 2.02, 2.02]}, "guest_off_its_site_Å": 0.0, "largest_move_of_a_host_atom_Å": 0.15, "the_cell's_moment_μB": 0, "highest_filled_orbital": {"eV": -0.09, "percent_on_the_guest": 0}, "lowest_empty_orbital": {"eV": 7.01, "percent_on_the_guest": 0}}}}}, "structure": {"host": {"relaxed_in": "r²SCAN", "relaxed_by": "our DFT code", "cell": {"a": 5.369, "c": 13.111}, "sites": [["La", "6a", 0, 0, 0.25], ["Al", "6b", 0, 0, 0], ["O", "18e", 0.47, 0, 0.25]], "starting_structure": "a measured one from the Crystallography Open Database"}, "defect_in_r²SCAN": {"supercell_vectors_Å": [[-5.369, 3.1, 8.74], [-5.369, -3.1, -8.74], [0.0, -6.199, 8.74]], "the_16_nearest_atoms_from_the_guest_by_charge_Å": {"+1, not settled": [["O", -1.29, 1.03, -1.15], ["O", 0.24, 1.66, 1.11], ["O", -1.53, -0.61, 1.16], ["O", 1.55, 0.55, -1.17], ["O", 1.3, -0.97, 1.23], ["O", -0.31, -1.65, -1.23], ["La", 0.03, 0.03, -3.3], ["La", -2.71, 1.58, 1.1], ["La", -0.02, 0.0, 3.33], ["La", 0.0, 3.15, -1.08], ["La", 2.73, 1.57, 1.1], ["La", -2.76, -1.57, -1.05], ["La", 2.75, -1.58, -1.1], ["La", 0.0, -3.16, 1.14], ["Al", -2.7, 1.57, -2.2], ["Al", 2.72, 1.54, -2.19]], "0": [["O", -1.29, 1.04, -1.16], ["O", 1.3, -1.03, 1.16], ["O", 1.55, 0.58, -1.18], ["O", -0.27, -1.66, -1.14], ["O", 0.27, 1.66, 1.13], ["O", -1.55, -0.58, 1.18], ["La", 0.0, 0.0, -3.3], ["La", 0.0, 0.0, 3.3], ["La", -2.73, -1.57, -1.1], ["La", 2.73, 1.57, 1.1], ["La", 0.0, -3.15, 1.1], ["La", 0.0, 3.15, -1.1], ["La", 2.73, -1.58, -1.1], ["La", -2.73, 1.58, 1.1], ["Al", 2.71, 1.56, -2.2], ["Al", 0.01, 3.13, 2.2]]}}}, "notes": {"on all the methods": ["Charges from +2 to −2 were calculated, in a supercell of 80 atoms whose images lie 10.7 Å apart. There, at one mean-value k-point, away from Γ, VASP relaxed 30 defect structures with PBEsol, and then, with r²SCAN, the best at each charge that the defect held. A relaxation stops, often at its first step in the second functional, once it is predicted to gain under 4 meV more in the first or 8 meV in the second (16 after its first step), and that gain is counted. One that runs out of steps may have up to 50 meV left. The size correction (after Kumagai and Oba) uses a static permittivity of 26 to 29 by axis. Of the structures in PBEsol, 12 began from random distortions, at a charge of 0. Where PBEsol left other forms near the best there, the lowest few were relaxed in r²SCAN too. That stage found no clearly lower state that is counted.", "With r²SCAN, VASP also ran the states that are stable or nearly so in a larger supercell, of 200 atoms whose images lie 14.2 Å apart, but not every run there finished and came to rest. So they all keep the first cell's energies.", "An electron that might trap itself beside it wasn't sought.", "Every value leaves out spin–orbit coupling, which in r²SCAN hardly changes the host's gap.", "The host was relaxed with its symmetry kept. On a coarser k-mesh that both codes took, VASP's gap with the supercell's PAW files differs from our DFT code's in HSE06 by +0.005 eV (+0.1%), and in DD-RSH-CAM by +0.012 eV (+0.2%).", "DD-RSH-CAM's share of exact exchange comes from the electronic permittivity in r²SCAN, and wasn't made self-consistent. Fitted to the screening in the random-phase approximation on r²SCAN's bands, its inverse range is 1.53 Å⁻¹.", "The search can still miss a lower structure. In 91 settled defects of a random sample, twelve further random starting structures at each charge that they held lowered the least energy at some Fermi level by over 0.1 eV in 11, in r²SCAN's first supercell. The median of those falls was 0.4 eV (17% of the gap), and the largest 1.9 eV. Counting unstable charges too, 27 of 424 states fell by over 0.1 eV. This record's values include no such further random structures.", "To scale any error here, 0.1 eV is 1.9% of this crystal's gap in HSE06. The tests and other runs of ours that the methods' notes cite mostly used earlier builds of the programs."], "on r²SCAN": ["Aligned by the mean electrostatic potential, HSE06's valence-band top lies 0.78 eV below r²SCAN's, and its conduction-band bottom 0.14 eV above r²SCAN's, whose gap is 4.39 eV with the supercell's settings. Unless it is said below, a deep level stays put while those edges move, so its depth changes by that edge's shift.", "At a charge of 0, it has 6 O at 2.03 Å, where Al had 6 O at 1.90 Å. At a charge of +1 the defect has the localised hole. It is shared by two O, which close from 2.65 to 2.52 Å and hold 46% and 19% of its orbital.", "The following capture's numbers are only for information, and aren't settled, since the energy of one of its two charges isn't. At a charge of +1 the defect can capture an electron from the conduction-band bottom, which frees 4.84 eV. The atoms then move, by 2.1 amu^½ Å in mass-weighted distance, and give 0.94 eV to phonons, so the emission peaks at 3.90 eV. Of that relaxation, 0.37 eV is the correction for the cell's size, mostly for the ions' polarisation beyond it. The motion and its forces are only those within the cell. By the forces that set off that motion, the phonons' mean energy is 60 meV, and so the Huang–Rhys factor is 16. That makes the band 0.56 eV wide at half its height in the cold, and 0.62 eV at 300 K. The two states' parabolas cross 4.0 eV up, which is the classical barrier to capture without light. Any error in HSE06's gap passes into these energies.", "Where Sc has a partly filled d or f shell, its levels are less sure, since r²SCAN misplaces such a shell. Much of the conduction-band bottom lies on La, whose 4f levels r²SCAN misplaces, so the defect's levels are less sure than usual.", "A hole traps itself beside it by 0.48 eV, and in the perfect crystal by 0.36 eV, so the defect hardly binds it, and the energy and levels at a charge of +1 aren't counted.", "These numbers aren't settled, and are only for information. A localised carrier's energy is from an orbital of the distorted cell without it, and moves with its band edge from r²SCAN to HSE06. Counted from the valence-band top, the runs put the level (+1/0) at 0.48 eV.", "O₂ is taken as no richer than at 1000 K and 1 bar, and all else is at 0 K.", "HSE06 often makes so wide a gap too narrow, by a few tenths of an eV or, in the widest, by over 2 eV, so levels may lie further from one edge or both than is given, and one just inside the true gap may be missed. The edges' error also passes into the formation energies of charged states, and of those with a shallow or localised carrier.", "The chemical potentials rest on energies at 0 K in r²SCAN, by our DFT code, of the elements, the host and any competing phases, each relaxed within its symmetry and searched for lower magnetic states in small cells. Those phases were picked from lists of known and predicted crystals by earlier calculations and learned potentials' estimates, so one may have been missed. Unmeasured cells that seem to be only the host with a little of the guest weren't counted.", "The formation energy depends only on the difference between the two chemical potentials, and other pairs may give the same.", "Only the nearest neighbours are listed, so longer bonds may be left out."], "on HSE06": ["Our DFT code then relaxed the perfect cell and three of the defect's structures in HSE06, on the same lattice. The perfect cell's atoms moved by up to 0.03 Å, which gained 0.03 eV, and the defect's structures were given the same moves beforehand. The valence-band top and the gap of 5.48 eV are HSE06's by our DFT code for the crystal's own cell, whose atoms were relaxed likewise, but on a k-mesh and with its symmetry kept. That widened the gap by 0.16 eV.", "At each structure's end our DFT code searched for a lower electronic state, with the net spin free. The atoms were held in that search, so it can miss a state that is lower only once they have moved. For the states that count it found none more than 0.03 eV lower.", "Its levels in HSE06 aren't settled, since the study in r²SCAN, with self-interaction taken out, traps a hole on it, and the hybrid binds it less than that study does, and by under 0.6 eV if at all, starting from a structure from that study.", "Counting from the valence-band top, the study from r²SCAN's energies, in HSE06's gap of 5.32 eV on r²SCAN's structure, has (+1/0) at 0.48 eV. That study's energy at a charge of +1 isn't plain r²SCAN's, whose self-interaction tends to spread a carrier. The trapped hole's energy is taken from its orbital, as calculated in the same structure without that carrier. Not all of that study's levels are settled.", "These further numbers aren't settled. By HSE06's own states, at +2, +1 and 0, (+1/0) lies 0.11 eV above the valence-band top."], "on DD-RSH-CAM": ["Our DFT code then relaxed the perfect cell and three of the defect's structures in DD-RSH-CAM, on the same lattice. The perfect cell's atoms moved by up to 0.02 Å, which gained 0.02 eV, and the defect's structures were given the same moves beforehand. The valence-band top and the gap of 6.42 eV are DD-RSH-CAM's by our DFT code for the crystal's own cell, whose atoms were relaxed likewise, but on a k-mesh and with its symmetry kept. That widened the gap by 0.10 eV. DD-RSH-CAM's share of exact exchange falls from 100% at short range to 23% at long range, which is the inverse of the crystal's electronic permittivity, and is half way between at 0.3 Å.", "The study in r²SCAN has these doubts. A hole traps itself beside it by 0.48 eV, and in the perfect crystal by 0.36 eV, so the defect hardly binds it, and the energy and levels at a charge of +1 aren't counted. The hybrid started only from its structures, so a level beside a charge of +1 isn't settled here either.", "At a charge of +2, some of the holes are in a bond between the host's own O atoms. In DD-RSH-CAM the lowest such bond that we found in the perfect crystal, calculated likewise, has its own level (+2/0) 0.89 eV above the valence-band top. The defect's state in DD-RSH-CAM lies 0.44 eV higher than it would with such holes in such bonds far away (by that bond's energy in the first supercell), so they are taken as the host's, and that method counts no charge from +2 up. Whether a charge more positive than +1 is stable isn't known.", "At each structure's end our DFT code searched for a lower electronic state, with the net spin free. The atoms were held in that search, so it can miss a state that is lower only once they have moved. For the states that count it found none more than 0.03 eV lower.", "As the Fermi level rises through the gap, the defect's charge seems to go from +2 to +1, then 0. (+2/+1) isn't settled, and came out 0.43 eV above the valence-band top and 5.99 eV below the conduction-band bottom. (+1/0) isn't settled, and came out 0.88 eV above the valence-band top and 5.54 eV below the conduction-band bottom. No negative state was found to be stable in the gap.", "Counting from the valence-band top, the study from r²SCAN's energies, in HSE06's gap of 5.3 eV, has (+1/0) at 0.48 eV. That puts (+1/0) 4.84 eV below HSE06's conduction-band bottom. That study's energy at a charge of +1 isn't plain r²SCAN's, whose self-interaction tends to spread a carrier. The trapped hole's energy is taken from its orbital, as calculated in the same structure without that carrier. Not all of that study's levels are settled.", "At a charge of 0, it has 6 O at 2.02 Å, where Al had 6 O at 1.90 Å. At a charge of +1, with one unpaired electron and 67% of the atoms' spin on one O, it has 6 O at 2.01 to 2.08 Å, where Al had 6 O at 1.90 Å. At a charge of +2, it has 6 O at 1.90 to 2.10 Å, where Al had 6 O at 1.90 Å, and one O atom has moved 1.2 Å off its site, and two O have formed a bond of 1.44 Å.", "The defect's own relaxation in DD-RSH-CAM gained 0.11 eV at +2, 0.07 eV at +1 and 0.02 eV at 0. With self-interaction taken out, the study in r²SCAN traps a hole 0.48 eV from the valence-band top, at a charge of +1. Methods can differ by half an eV or more on such a carrier, even on one structure.", "The following capture's numbers are only for information, and aren't settled, since its level isn't. At a charge of +1 the defect can capture an electron from the conduction-band bottom, which frees 5.54 eV. The atoms then move, by 2.5 amu^½ Å in mass-weighted distance, and give 1.28 eV to phonons, so the emission peaks at 4.26 eV. Of that relaxation, 0.33 eV is the correction for the cell's size, mostly for the ions' polarisation beyond it. The motion and its forces are only those within the cell. By the forces that set off that motion, the phonons' mean energy is 63 meV, and so the Huang–Rhys factor is 20. That makes the band 0.67 eV wide at half its height in the cold, and 0.73 eV at 300 K. The two states' parabolas cross 3.5 eV up, which is the classical barrier to capture without light. Any error in DD-RSH-CAM's gap passes into these energies.", "Where Sc has a partly filled d or f shell, its levels are less sure, since its starting structures and spins come from semilocal functionals, and a hybrid too can misplace such a shell. Much of the conduction-band bottom lies on La, whose 4f levels r²SCAN misplaces, so the defect's levels are less sure than usual.", "In our tests on oxides of Zn, Cd or main-group metals, DD-RSH-CAM's gap was usually wider than the measured one, in nine of them by 0.7 eV on average. So this gap may be too wide, and levels may lie nearer one edge or both than is given.", "The search can miss holes that are trapped on separate anions, and the hybrid was given a further start for them only where its notes say so, on one choice of atoms. So a state with several holes may lie lower than any here, by some tenths of an eV or more, which would move or add levels on the valence band's side.", "This Sc has no valence electron left to give once the defect's charge is 0, so at +2 the further holes are on the host's atoms.", "Only the nearest neighbours are listed, so longer bonds may be left out."]}, "run_times": ["HSE06 single point, with a search for lower states, in our DFT code (80 atoms): 240 s on 8 vCPUs (AMD EPYC).", "HSE06 relaxation, with a search for lower states, in our DFT code, 4 runs (80 atoms): 300 to 1,117 s each on 8 vCPUs (AMD EPYC, Intel Xeon).", "HSE06 band edges of the host in our DFT code (10 atoms): 9 s on 16 vCPUs (AMD EPYC).", "HSE06 relaxation of the host's own cell in our DFT code (10 atoms): 35 s on 8 vCPUs (Intel Xeon).", "HSE06 band edges of the host in our DFT code (10 atoms): 36 s on 8 vCPUs (Intel Xeon).", "DD-RSH-CAM single point, with a search for lower states, in our DFT code, 2 runs (80 atoms): 273 to 349 s each on 8 vCPUs (AMD EPYC).", "DD-RSH-CAM relaxation, with a search for lower states, in our DFT code, 4 runs (80 atoms): 354 to 1,743 s each on 8 vCPUs (AMD EPYC, Intel Xeon).", "DD-RSH-CAM band edges of the host in our DFT code (10 atoms): 19 s on 16 vCPUs (AMD EPYC).", "DD-RSH-CAM relaxation of the host's own cell in our DFT code (10 atoms): 54 s on 8 vCPUs (Intel Xeon).", "DD-RSH-CAM band edges of the host in our DFT code (10 atoms): 38 s on 8 vCPUs (AMD EPYC).", "r²SCAN single point, with a search for lower states, in our DFT code, 3 runs (80 atoms): 42 to 95 s each on 8 vCPUs (AMD EPYC).", "r²SCAN single point of a reference in our DFT code, 2 runs (1 to 2 atoms): 3 to 11 s each on 8 vCPUs (AMD EPYC)."]}